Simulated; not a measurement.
{"series": "X–H + H in a bond of the channel → bare X + H₂, in a cell of charge −1 (X is the site's own atom), at the dangling bond that H114 leaves in a stack of HfO₂/SiO₂ on Si(001), and in stacks of the same bonding, by the channel's share of Ge", "what_changes": "the channel's share of Ge", "about": "These values are gathered from the members' own records, and the series may have further members that aren't given here. A pair of members is compared in the methods that have both. The methods disagree on it if two put it in opposite orders, each by more than any stated margin, and it's otherwise too close to tell if one is within that margin. Signs are counted likewise. A percentage is null where the mean size is within the margin. Agreement between methods doesn't show that they're right.", "quantities": [{"quantity": "the barrier from the start, in eV", "methods_and_checks": [{"for": ["0%: a dangling bond on Si, backed by two Si and one O, with Si"], "about": "Plane-wave PAW DFT, with waves that fade out about a cutoff of 510 eV and end at 561, the one k-point (¼, ¼, ¼) and 0.01 eV of Gaussian smearing. A learned potential proposed each route, and r²SCAN and HSE06 each relaxed its ends and its elastic band, unless a member's note says otherwise. The other hybrids are single points on HSE06's path, and the other functionals on r²SCAN's. Each member has its own lowest route, so the partner atoms can differ, as well as what the series changes. A route has a start and an end. Each is this route's own local minimum, with the reactants or the products side by side, and their lowest form can lie well under it. A site alone was relaxed once from the clean stack's structure, with no search for lower forms. Against 10 measured activation energies of H₂'s reaction with dangling bonds and of the H's loss, with zero-point terms, HSE06 was 0.35 eV off on average (16% of their size). That missed our marks, but beat predicting no change between like cases. The others' mean misses were: HISS 0.36 eV (17%), r²SCAN 0.39 eV (18%). At the Si and Ge of a channel, its barriers counted from H₂ in the gas were on average 0.33 eV too low (21%), and its energies to free an H atom 0.48 eV too high (18%). Some of the measured barriers count from H₂ dissolved in the oxide, which could move that first error by 0.1 eV (6%) either way. Those are all in Si, SiGe, SiC or SiO₂, and no other material's, passivant's or step's energy was checked. For HfO₂/SiO₂ on Si(001), the HSE06 barrier for holes from Si into amorphous SiO₂, as a mean over its interfaces, is 0.61 eV (14%) under the median of 4 laboratories' measurements. For HfO₂/SiO₂ on Si(001), the HSE06 barrier for holes from amorphous HfO₂ into amorphous SiO₂, as a mean over its interfaces, is 0.54 eV (53%) under the median of 2 laboratories' measurements. For HfO₂/SiO₂ on Si(001), the HSE06 barrier for electrons from the valence edge of Si into amorphous SiO₂, as a mean over its interfaces, is 0.63 eV (15%) under the median of 2 laboratories' measurements. "}, {"for": ["25%: a dangling bond on Si, backed by two Ge and one O, with Si₀.₇₅Ge₀.₂₅"], "about": "Plane-wave PAW DFT, with waves that fade out about a cutoff of 510 eV and end at 561, the one k-point (¼, ¼, ¼) and 0.01 eV of Gaussian smearing. A learned potential proposed each route, and r²SCAN and HSE06 each relaxed its ends and its elastic band, unless a member's note says otherwise. The other hybrids are single points on HSE06's path, and the other functionals on r²SCAN's. Each member has its own lowest route, so the partner atoms can differ, as well as what the series changes. A route has a start and an end. Each is this route's own local minimum, with the reactants or the products side by side, and their lowest form can lie well under it. A site alone was relaxed once from the clean stack's structure, with no search for lower forms. Against 10 measured activation energies of H₂'s reaction with dangling bonds and of the H's loss, with zero-point terms, HSE06 was 0.35 eV off on average (16% of their size). That missed our marks, but beat predicting no change between like cases. The others' mean misses were: HISS 0.36 eV (17%), r²SCAN 0.39 eV (18%). At the Si and Ge of a channel, its barriers counted from H₂ in the gas were on average 0.33 eV too low (21%), and its energies to free an H atom 0.48 eV too high (18%). Some of the measured barriers count from H₂ dissolved in the oxide, which could move that first error by 0.1 eV (6%) either way. Those are all in Si, SiGe, SiC or SiO₂, and no other material's, passivant's or step's energy was checked. For HfO₂/SiO₂ on Si₀.₇₅Ge₀.₂₅(001), the HSE06 barrier for holes from amorphous HfO₂ into amorphous SiO₂, as a mean over its interfaces, is 0.54 eV (53%) under the median of 2 laboratories' measurements. "}, {"for": ["50%: a dangling bond on Si, backed by one Ge, one O and one Si, with Si₀.₅Ge₀.₅"], "about": "Plane-wave PAW DFT, with waves that fade out about a cutoff of 510 eV and end at 561, the one k-point (¼, ¼, ¼) and 0.01 eV of Gaussian smearing. A learned potential proposed each route, and r²SCAN and HSE06 each relaxed its ends and its elastic band, unless a member's note says otherwise. The other hybrids are single points on HSE06's path, and the other functionals on r²SCAN's. Each member has its own lowest route, so the partner atoms can differ, as well as what the series changes. A route has a start and an end. Each is this route's own local minimum, with the reactants or the products side by side, and their lowest form can lie well under it. A site alone was relaxed once from the clean stack's structure, with no search for lower forms. Against 10 measured activation energies of H₂'s reaction with dangling bonds and of the H's loss, with zero-point terms, HSE06 was 0.35 eV off on average (16% of their size). That missed our marks, but beat predicting no change between like cases. The others' mean misses were: HISS 0.36 eV (17%), r²SCAN 0.39 eV (18%). At the Si and Ge of a channel, its barriers counted from H₂ in the gas were on average 0.33 eV too low (21%), and its energies to free an H atom 0.48 eV too high (18%). Some of the measured barriers count from H₂ dissolved in the oxide, which could move that first error by 0.1 eV (6%) either way. Those are all in Si, SiGe, SiC or SiO₂, and no other material's, passivant's or step's energy was checked. For HfO₂/SiO₂ on Si₀.₅Ge₀.₅(001), the HSE06 barrier for holes from amorphous HfO₂ into amorphous SiO₂, as a mean over its interfaces, is 0.54 eV (53%) under the median of 2 laboratories' measurements. For HfO₂/SiO₂ on Si₀.₅Ge₀.₅(001), the HSE06 barrier for electrons from Si₀.₅Ge₀.₅ into amorphous SiO₂, as a mean over its interfaces, is 0.75 eV (24%) under one laboratory's measurement. "}], "members": [{"member": "0%: a dangling bond on Si, backed by two Si and one O, with Si", "note": "In r²SCAN H291 starts on Si1 alone, and not midway in a bond. HSE06 gave no path of its own. Its end relaxed to quite another structure. The hybrids' values are single points on r²SCAN's path. In r²SCAN another route's end, with the products placed otherwise, lies 0.24 eV under this one's, so the barrier from there is that much higher.", "HSE06": 1.52, "HISS": 1.78, "r²SCAN": 1.41}, {"member": "25%: a dangling bond on Si, backed by two Ge and one O, with Si₀.₇₅Ge₀.₂₅", "note": "In HSE06 and r²SCAN H291 starts on Si1 alone, and not midway in a bond. In r²SCAN the program warned that an end may lie above its minimum, which would make the barrier from it too low. In r²SCAN another route's end, with the products placed otherwise, lies 0.30 eV under this one's, so the barrier from there is that much higher.", "HSE06": 1.52, "HISS": 1.79, "r²SCAN": 1.43}, {"member": "50%: a dangling bond on Si, backed by one Ge, one O and one Si, with Si₀.₅Ge₀.₅", "note": "In r²SCAN H291 starts on Si1 alone, and not midway in a bond. HSE06 gave no path of its own. Its end relaxed to quite another structure. The hybrids' values are single points on r²SCAN's path.", "HSE06": 1.5, "HISS": 1.76, "r²SCAN": 1.4}], "agreement": {"margin": 0.05, "all methods": {"on_each_member's_sign": {"agree": 3, "disagree": 0}, "on_each_pair's_order": {"agree": 0, "disagree": 0, "too_close_to_tell": 3}}, "HISS against HSE06": {"on_each_member's_sign": {"agree": 3, "disagree": 0}, "on_each_pair's_order": {"agree": 0, "disagree": 0, "too_close_to_tell": 3}, "mean_difference": 0.263, "mean_absolute_difference_as_percent_of_the_mean_size": 17.4, "mean_absolute_difference_in_changes_between_members_as_percent_of_their_mean_size": null}, "r²SCAN against HSE06": {"on_each_member's_sign": {"agree": 3, "disagree": 0}, "on_each_pair's_order": {"agree": 0, "disagree": 0, "too_close_to_tell": 3}, "mean_difference": -0.1, "mean_absolute_difference_as_percent_of_the_mean_size": 6.6, "mean_absolute_difference_in_changes_between_members_as_percent_of_their_mean_size": null}}}, {"quantity": "the reverse barrier, in eV", "methods_and_checks": [{"for": ["0%: a dangling bond on Si, backed by two Si and one O, with Si"], "about": "Plane-wave PAW DFT, with waves that fade out about a cutoff of 510 eV and end at 561, the one k-point (¼, ¼, ¼) and 0.01 eV of Gaussian smearing. A learned potential proposed each route, and r²SCAN and HSE06 each relaxed its ends and its elastic band, unless a member's note says otherwise. The other hybrids are single points on HSE06's path, and the other functionals on r²SCAN's. Each member has its own lowest route, so the partner atoms can differ, as well as what the series changes. A route has a start and an end. Each is this route's own local minimum, with the reactants or the products side by side, and their lowest form can lie well under it. A site alone was relaxed once from the clean stack's structure, with no search for lower forms. Against 10 measured activation energies of H₂'s reaction with dangling bonds and of the H's loss, with zero-point terms, HSE06 was 0.35 eV off on average (16% of their size). That missed our marks, but beat predicting no change between like cases. The others' mean misses were: HISS 0.36 eV (17%), r²SCAN 0.39 eV (18%). At the Si and Ge of a channel, its barriers counted from H₂ in the gas were on average 0.33 eV too low (21%), and its energies to free an H atom 0.48 eV too high (18%). Some of the measured barriers count from H₂ dissolved in the oxide, which could move that first error by 0.1 eV (6%) either way. Those are all in Si, SiGe, SiC or SiO₂, and no other material's, passivant's or step's energy was checked. For HfO₂/SiO₂ on Si(001), the HSE06 barrier for holes from Si into amorphous SiO₂, as a mean over its interfaces, is 0.61 eV (14%) under the median of 4 laboratories' measurements. For HfO₂/SiO₂ on Si(001), the HSE06 barrier for holes from amorphous HfO₂ into amorphous SiO₂, as a mean over its interfaces, is 0.54 eV (53%) under the median of 2 laboratories' measurements. For HfO₂/SiO₂ on Si(001), the HSE06 barrier for electrons from the valence edge of Si into amorphous SiO₂, as a mean over its interfaces, is 0.63 eV (15%) under the median of 2 laboratories' measurements. "}, {"for": ["25%: a dangling bond on Si, backed by two Ge and one O, with Si₀.₇₅Ge₀.₂₅"], "about": "Plane-wave PAW DFT, with waves that fade out about a cutoff of 510 eV and end at 561, the one k-point (¼, ¼, ¼) and 0.01 eV of Gaussian smearing. A learned potential proposed each route, and r²SCAN and HSE06 each relaxed its ends and its elastic band, unless a member's note says otherwise. The other hybrids are single points on HSE06's path, and the other functionals on r²SCAN's. Each member has its own lowest route, so the partner atoms can differ, as well as what the series changes. A route has a start and an end. Each is this route's own local minimum, with the reactants or the products side by side, and their lowest form can lie well under it. A site alone was relaxed once from the clean stack's structure, with no search for lower forms. Against 10 measured activation energies of H₂'s reaction with dangling bonds and of the H's loss, with zero-point terms, HSE06 was 0.35 eV off on average (16% of their size). That missed our marks, but beat predicting no change between like cases. The others' mean misses were: HISS 0.36 eV (17%), r²SCAN 0.39 eV (18%). At the Si and Ge of a channel, its barriers counted from H₂ in the gas were on average 0.33 eV too low (21%), and its energies to free an H atom 0.48 eV too high (18%). Some of the measured barriers count from H₂ dissolved in the oxide, which could move that first error by 0.1 eV (6%) either way. Those are all in Si, SiGe, SiC or SiO₂, and no other material's, passivant's or step's energy was checked. For HfO₂/SiO₂ on Si₀.₇₅Ge₀.₂₅(001), the HSE06 barrier for holes from amorphous HfO₂ into amorphous SiO₂, as a mean over its interfaces, is 0.54 eV (53%) under the median of 2 laboratories' measurements. "}, {"for": ["50%: a dangling bond on Si, backed by one Ge, one O and one Si, with Si₀.₅Ge₀.₅"], "about": "Plane-wave PAW DFT, with waves that fade out about a cutoff of 510 eV and end at 561, the one k-point (¼, ¼, ¼) and 0.01 eV of Gaussian smearing. A learned potential proposed each route, and r²SCAN and HSE06 each relaxed its ends and its elastic band, unless a member's note says otherwise. The other hybrids are single points on HSE06's path, and the other functionals on r²SCAN's. Each member has its own lowest route, so the partner atoms can differ, as well as what the series changes. A route has a start and an end. Each is this route's own local minimum, with the reactants or the products side by side, and their lowest form can lie well under it. A site alone was relaxed once from the clean stack's structure, with no search for lower forms. Against 10 measured activation energies of H₂'s reaction with dangling bonds and of the H's loss, with zero-point terms, HSE06 was 0.35 eV off on average (16% of their size). That missed our marks, but beat predicting no change between like cases. The others' mean misses were: HISS 0.36 eV (17%), r²SCAN 0.39 eV (18%). At the Si and Ge of a channel, its barriers counted from H₂ in the gas were on average 0.33 eV too low (21%), and its energies to free an H atom 0.48 eV too high (18%). Some of the measured barriers count from H₂ dissolved in the oxide, which could move that first error by 0.1 eV (6%) either way. Those are all in Si, SiGe, SiC or SiO₂, and no other material's, passivant's or step's energy was checked. For HfO₂/SiO₂ on Si₀.₅Ge₀.₅(001), the HSE06 barrier for holes from amorphous HfO₂ into amorphous SiO₂, as a mean over its interfaces, is 0.54 eV (53%) under the median of 2 laboratories' measurements. For HfO₂/SiO₂ on Si₀.₅Ge₀.₅(001), the HSE06 barrier for electrons from Si₀.₅Ge₀.₅ into amorphous SiO₂, as a mean over its interfaces, is 0.75 eV (24%) under one laboratory's measurement. "}], "members": [{"member": "0%: a dangling bond on Si, backed by two Si and one O, with Si", "note": "In r²SCAN H291 starts on Si1 alone, and not midway in a bond. HSE06 gave no path of its own. Its end relaxed to quite another structure. The hybrids' values are single points on r²SCAN's path. In r²SCAN another route's end, with the products placed otherwise, lies 0.24 eV under this one's, so the barrier from there is that much higher.", "HSE06": 0.69, "HISS": 0.81, "r²SCAN": 0.61}, {"member": "25%: a dangling bond on Si, backed by two Ge and one O, with Si₀.₇₅Ge₀.₂₅", "note": "In HSE06 and r²SCAN H291 starts on Si1 alone, and not midway in a bond. In r²SCAN the program warned that an end may lie above its minimum, which would make the barrier from it too low. In r²SCAN another route's end, with the products placed otherwise, lies 0.30 eV under this one's, so the barrier from there is that much higher.", "HSE06": 0.67, "HISS": 0.78, "r²SCAN": 0.55}, {"member": "50%: a dangling bond on Si, backed by one Ge, one O and one Si, with Si₀.₅Ge₀.₅", "note": "In r²SCAN H291 starts on Si1 alone, and not midway in a bond. HSE06 gave no path of its own. Its end relaxed to quite another structure. The hybrids' values are single points on r²SCAN's path.", "HSE06": 0.62, "HISS": 0.73, "r²SCAN": 0.54}], "agreement": {"margin": 0.05, "all methods": {"on_each_member's_sign": {"agree": 3, "disagree": 0}, "on_each_pair's_order": {"agree": 1, "disagree": 0, "too_close_to_tell": 2}}, "HISS against HSE06": {"on_each_member's_sign": {"agree": 3, "disagree": 0}, "on_each_pair's_order": {"agree": 1, "disagree": 0, "too_close_to_tell": 2}, "mean_difference": 0.113, "mean_absolute_difference_as_percent_of_the_mean_size": 17.2, "mean_absolute_difference_in_changes_between_members_as_percent_of_their_mean_size": null}, "r²SCAN against HSE06": {"on_each_member's_sign": {"agree": 3, "disagree": 0}, "on_each_pair's_order": {"agree": 1, "disagree": 0, "too_close_to_tell": 2}, "mean_difference": -0.0933, "mean_absolute_difference_as_percent_of_the_mean_size": 14.1, "mean_absolute_difference_in_changes_between_members_as_percent_of_their_mean_size": null}}}, {"quantity": "the reaction energy, in eV", "methods_and_checks": [{"for": ["0%: a dangling bond on Si, backed by two Si and one O, with Si"], "about": "Plane-wave PAW DFT, with waves that fade out about a cutoff of 510 eV and end at 561, the one k-point (¼, ¼, ¼) and 0.01 eV of Gaussian smearing. A learned potential proposed each route, and r²SCAN and HSE06 each relaxed its ends and its elastic band, unless a member's note says otherwise. The other hybrids are single points on HSE06's path, and the other functionals on r²SCAN's. Each member has its own lowest route, so the partner atoms can differ, as well as what the series changes. A route has a start and an end. Each is this route's own local minimum, with the reactants or the products side by side, and their lowest form can lie well under it. A site alone was relaxed once from the clean stack's structure, with no search for lower forms. Against 10 measured activation energies of H₂'s reaction with dangling bonds and of the H's loss, with zero-point terms, HSE06 was 0.35 eV off on average (16% of their size). That missed our marks, but beat predicting no change between like cases. The others' mean misses were: HISS 0.36 eV (17%), r²SCAN 0.39 eV (18%). At the Si and Ge of a channel, its barriers counted from H₂ in the gas were on average 0.33 eV too low (21%), and its energies to free an H atom 0.48 eV too high (18%). Some of the measured barriers count from H₂ dissolved in the oxide, which could move that first error by 0.1 eV (6%) either way. Those are all in Si, SiGe, SiC or SiO₂, and no other material's, passivant's or step's energy was checked. For HfO₂/SiO₂ on Si(001), the HSE06 barrier for holes from Si into amorphous SiO₂, as a mean over its interfaces, is 0.61 eV (14%) under the median of 4 laboratories' measurements. For HfO₂/SiO₂ on Si(001), the HSE06 barrier for holes from amorphous HfO₂ into amorphous SiO₂, as a mean over its interfaces, is 0.54 eV (53%) under the median of 2 laboratories' measurements. For HfO₂/SiO₂ on Si(001), the HSE06 barrier for electrons from the valence edge of Si into amorphous SiO₂, as a mean over its interfaces, is 0.63 eV (15%) under the median of 2 laboratories' measurements. "}, {"for": ["25%: a dangling bond on Si, backed by two Ge and one O, with Si₀.₇₅Ge₀.₂₅"], "about": "Plane-wave PAW DFT, with waves that fade out about a cutoff of 510 eV and end at 561, the one k-point (¼, ¼, ¼) and 0.01 eV of Gaussian smearing. A learned potential proposed each route, and r²SCAN and HSE06 each relaxed its ends and its elastic band, unless a member's note says otherwise. The other hybrids are single points on HSE06's path, and the other functionals on r²SCAN's. Each member has its own lowest route, so the partner atoms can differ, as well as what the series changes. A route has a start and an end. Each is this route's own local minimum, with the reactants or the products side by side, and their lowest form can lie well under it. A site alone was relaxed once from the clean stack's structure, with no search for lower forms. Against 10 measured activation energies of H₂'s reaction with dangling bonds and of the H's loss, with zero-point terms, HSE06 was 0.35 eV off on average (16% of their size). That missed our marks, but beat predicting no change between like cases. The others' mean misses were: HISS 0.36 eV (17%), r²SCAN 0.39 eV (18%). At the Si and Ge of a channel, its barriers counted from H₂ in the gas were on average 0.33 eV too low (21%), and its energies to free an H atom 0.48 eV too high (18%). Some of the measured barriers count from H₂ dissolved in the oxide, which could move that first error by 0.1 eV (6%) either way. Those are all in Si, SiGe, SiC or SiO₂, and no other material's, passivant's or step's energy was checked. For HfO₂/SiO₂ on Si₀.₇₅Ge₀.₂₅(001), the HSE06 barrier for holes from amorphous HfO₂ into amorphous SiO₂, as a mean over its interfaces, is 0.54 eV (53%) under the median of 2 laboratories' measurements. "}, {"for": ["50%: a dangling bond on Si, backed by one Ge, one O and one Si, with Si₀.₅Ge₀.₅"], "about": "Plane-wave PAW DFT, with waves that fade out about a cutoff of 510 eV and end at 561, the one k-point (¼, ¼, ¼) and 0.01 eV of Gaussian smearing. A learned potential proposed each route, and r²SCAN and HSE06 each relaxed its ends and its elastic band, unless a member's note says otherwise. The other hybrids are single points on HSE06's path, and the other functionals on r²SCAN's. Each member has its own lowest route, so the partner atoms can differ, as well as what the series changes. A route has a start and an end. Each is this route's own local minimum, with the reactants or the products side by side, and their lowest form can lie well under it. A site alone was relaxed once from the clean stack's structure, with no search for lower forms. Against 10 measured activation energies of H₂'s reaction with dangling bonds and of the H's loss, with zero-point terms, HSE06 was 0.35 eV off on average (16% of their size). That missed our marks, but beat predicting no change between like cases. The others' mean misses were: HISS 0.36 eV (17%), r²SCAN 0.39 eV (18%). At the Si and Ge of a channel, its barriers counted from H₂ in the gas were on average 0.33 eV too low (21%), and its energies to free an H atom 0.48 eV too high (18%). Some of the measured barriers count from H₂ dissolved in the oxide, which could move that first error by 0.1 eV (6%) either way. Those are all in Si, SiGe, SiC or SiO₂, and no other material's, passivant's or step's energy was checked. For HfO₂/SiO₂ on Si₀.₅Ge₀.₅(001), the HSE06 barrier for holes from amorphous HfO₂ into amorphous SiO₂, as a mean over its interfaces, is 0.54 eV (53%) under the median of 2 laboratories' measurements. For HfO₂/SiO₂ on Si₀.₅Ge₀.₅(001), the HSE06 barrier for electrons from Si₀.₅Ge₀.₅ into amorphous SiO₂, as a mean over its interfaces, is 0.75 eV (24%) under one laboratory's measurement. "}], "members": [{"member": "0%: a dangling bond on Si, backed by two Si and one O, with Si", "note": "In r²SCAN H291 starts on Si1 alone, and not midway in a bond. HSE06 gave no path of its own. Its end relaxed to quite another structure. The hybrids' values are single points on r²SCAN's path. In r²SCAN another route's end, with the products placed otherwise, lies 0.24 eV under this one's, so the barrier from there is that much higher.", "HSE06": 0.83, "HISS": 0.97, "r²SCAN": 0.8}, {"member": "25%: a dangling bond on Si, backed by two Ge and one O, with Si₀.₇₅Ge₀.₂₅", "note": "In HSE06 and r²SCAN H291 starts on Si1 alone, and not midway in a bond. In r²SCAN the program warned that an end may lie above its minimum, which would make the barrier from it too low. In r²SCAN another route's end, with the products placed otherwise, lies 0.30 eV under this one's, so the barrier from there is that much higher.", "HSE06": 0.85, "HISS": 1.01, "r²SCAN": 0.88}, {"member": "50%: a dangling bond on Si, backed by one Ge, one O and one Si, with Si₀.₅Ge₀.₅", "note": "In r²SCAN H291 starts on Si1 alone, and not midway in a bond. HSE06 gave no path of its own. Its end relaxed to quite another structure. The hybrids' values are single points on r²SCAN's path.", "HSE06": 0.88, "HISS": 1.03, "r²SCAN": 0.86}], "agreement": {"margin": 0.05, "all methods": {"on_each_member's_sign": {"agree": 3, "disagree": 0}, "on_each_pair's_order": {"agree": 0, "disagree": 0, "too_close_to_tell": 3}}, "HISS against HSE06": {"on_each_member's_sign": {"agree": 3, "disagree": 0}, "on_each_pair's_order": {"agree": 0, "disagree": 0, "too_close_to_tell": 3}, "mean_difference": 0.15, "mean_absolute_difference_as_percent_of_the_mean_size": 17.6, "mean_absolute_difference_in_changes_between_members_as_percent_of_their_mean_size": null}, "r²SCAN against HSE06": {"on_each_member's_sign": {"agree": 3, "disagree": 0}, "on_each_pair's_order": {"agree": 0, "disagree": 0, "too_close_to_tell": 3}, "mean_difference": -0.00667, "mean_absolute_difference_as_percent_of_the_mean_size": 3.1, "mean_absolute_difference_in_changes_between_members_as_percent_of_their_mean_size": null}}}]}